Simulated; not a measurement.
{"formula": "Ni4In3Ga2", "space_group": "C2/m", "property": "orbital make-up of the electronic states", "method": {"name": "r²SCAN, with Löwdin's projections of the states", "program": "our DFT code", "known_error": "In our tests on 61 crystals, our DFT code and VASP agreed within 0.05 eV on a centre and 1 point on a share nine times in ten, but another choice of orbitals often changes a share by 10 to 60% of itself, and typically moves a centre by 0.1 eV, or by 0.3 for an early metal's d and 0.7 for a metal's p."}, "notes": ["Our DFT code projects the states on free atoms' orbitals, made orthogonal by Löwdin's method, and our own script averages over energy, so counts and shares are approximate.", "A shell's centre is the mean energy of the middle 80% of its filled states, over all its element's atoms, and its marks are the means around their 10% and 90% points. Its count includes its share of the bonds, so a formally empty shell has one too.", "Energies are from the Fermi level, and states are counted down to −12 eV, or −17 for In 5s, In 5p, Ga 4s and Ga 4p. A shell may have gaps between its marks, so its centre is a mean and needn't be a level. Weight in a distant band can pull a mark far out, and the centre too.", "Densities of states are of both spins, and are converged to about 5%, except beside narrow peaks and in dips. Those at the Fermi level are averaged over about 0.1 eV, so beside a steep edge they take in its tail.", "The rest of the states lies in shells that aren't named, such as most elements' outer s, or in no orbital, as between the atoms. Most metals' empty p shells aren't projected on, so their neighbours' counts and shares take in part of that weight.", "These states are calculated without spin–orbit coupling, which would split In 5p."], "values": {"filled_shells": {"Ni 3d": {"electrons_per_atom": 8.9, "centre_eV": -1.87, "lower_mark_eV": -3.2, "upper_mark_eV": -0.9}, "In 5s": {"electrons_per_atom": 1.1, "centre_eV": -5.64, "lower_mark_eV": -9.1, "upper_mark_eV": -2.2}, "In 5p": {"electrons_per_atom": 2.1, "centre_eV": -3.62, "lower_mark_eV": -8.4, "upper_mark_eV": -0.7}, "Ga 4s": {"electrons_per_atom": 1.2, "centre_eV": -6.75, "lower_mark_eV": -9.6, "upper_mark_eV": -2.3}, "Ga 4p": {"electrons_per_atom": 2.3, "centre_eV": -4.0, "lower_mark_eV": -7.7, "upper_mark_eV": -1.1}}, "states_at_the_fermi_level_per_eV_per_atom": 0.39, "mean_states_per_eV_per_atom_in_ranges_from_the_fermi_level": {"−1.5 to 0 eV": 1.13, "−0.3 to 0 eV": 0.47, "0 to 0.3 eV": 0.35, "0 to 1.5 eV": 0.31}, "shares_at_the_fermi_level_percent": {"Ni 3d": 49, "In 5p": 25, "Ga 4p": 12, "Ga 4s": 4, "In 5s": 4, "the rest": 6}, "states_at_the_fermi_level_per_eV_per_atom_of_its_element": {"Ni 3d": 0.43, "In 5s": 0.047, "In 5p": 0.29, "Ga 4s": 0.074, "Ga 4p": 0.2}}, "structure": {"cell": {"a": 9.102, "b": 3.785, "c": 8.288, "beta": 97.64}, "sites": [["Ni", "4i", 0.0954, 0, 0.6205], ["Ni", "4i", 0.2847, 0, 0.9097], ["In", "2a", 0, 0, 0], ["In", "4i", 0.378, 0, 0.6141], ["Ga", "4i", 0.3319, 0, 0.2096]], "relaxed_in": "r²SCAN", "starting_structure": "a calculated one from the Alexandria database"}, "ground_state": {"method": "r²SCAN", "program": "our DFT code", "energy_above_hull_meV_per_atom": 107, "magnetic_order": "none"}, "notes_on_the_results": {"notes": ["Within 1.5 eV of the Fermi level the density of states, per eV and atom and averaged over about 0.1 eV, is highest (2.39) at the lower end of that range. Within 1.5 eV of the Fermi level it is lowest (0.24) at +0.50 eV."]}, "run_times": {"this_property": ["Our DFT code, r²SCAN single point with density of states (9 atoms, 500 k-points, 2,888-point k-mesh for the density of states): 52 s on 16 vCPUs (AMD EPYC)."]}}